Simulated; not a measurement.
{"formula": "CuSe", "space_group": "P6_3/mmc", "property": "relaxed structure and ground state", "method": {"name": "rVV10", "program": "VASP 6.6.1", "in_general": "The crystal is relaxed with density functional theory in VASP, a plane-wave PAW code, using rVV10, a nonlocal van der Waals functional, with spin. DFT starts from a learned potential's guess (PET-MAD or PET-OMat) where that lies near the starting structure, and from the starting structure too where the guess goes far. A few collinear magnetic orders are tried wherever a moment survives, and the relaxation keeps the starting symmetry unless such an order lowers it. All this is at 0 K, for perfectly ordered crystals, without zero-point energy, spin–orbit coupling or a Hubbard U. VASP gives the energies, forces and stresses, and our own optimiser moves the atoms and the cell, with the stress corrected for the finite cutoff."}, "values": {"volume_Å3_per_atom": 21.04, "density_g_per_cm3": 5.62, "formation_energy_eV_per_atom": -0.097, "band_gap_eV": 0.0, "magnetic_order": "none"}, "structure": {"cell": {"a": 4.059, "c": 17.694}, "sites": [["Cu", "2c", "1/3", "2/3", 0.25], ["Cu", "4f", "1/3", "2/3", 0.6075], ["Se", "2d", "1/3", "2/3", 0.75], ["Se", "4e", 0, 0, 0.0697]], "relaxed_in": "rVV10", "starting_structure": "a calculated one from the Materials Project", "before_relaxation": {"space_group": "P6_3/mmc", "cell": {"a": 4.021, "c": 17.485}, "sites": [["Cu", "2c", "1/3", "2/3", 0.25], ["Cu", "4f", "1/3", "2/3", 0.6077], ["Se", "2d", "1/3", "2/3", 0.75], ["Se", "4e", 0, 0, 0.0695]]}}, "notes_on_the_results": {"notes": ["Relaxed CuSe: space group P6_3/mmc, 12 atoms in the primitive cell, 21.04 Å³ per atom, 5.62 g/cm³", "Neighbours: Cu1 has 3 Se at 2.34 Å [CuSe₃ trigonal plane]. Cu2 has 4 Se (3 at 2.44 and 1 at 2.52 Å) [CuSe₄ tetrahedron, angles 106 to 113°]. Se1 has 5 Cu (3 at 2.34 and 2 at 2.52 Å). Se2 has 3 Cu at 2.44 Å and 1 Se at 2.47 Å. The shortest Cu–Cu distance is 3.44 Å.", "Formation energy: −0.097 eV per atom, from fcc Cu (space group Fm-3m) and trigonal Se (space group P3_121).", "Magnetism: no moments. No lower state came from starting with parallel spins.", "Band gap (rVV10): none, so it is a metal. The density of states at the Fermi level, averaged over about 0.1 eV, is 0.33 per eV per atom."]}, "run_times": {"this_calculation": ["VASP, rVV10 single point, 4 runs (12 atoms): from 50 s (25 k-points, spin-polarised, light settings) to 2.2 min (300 k-points) on 16 vCPUs, summing to 5.9 min.", "The learned potential PET-OMat, finite-difference Hessian to precondition DFT's relaxation, 2 runs (12 atoms): 9 to 11 s each on 4 vCPUs.", "VASP, rVV10 relaxation, 2 runs (12 atoms, 3 steps): 3.2 min (128 k-points) and 6.2 min (300 k-points) on 16 vCPUs.", "VASP, rVV10 single point with band energies (12 atoms, 300 k-points, bands at 66 k-points): 2.7 min on 16 vCPUs (AMD EPYC).", "Together these used 4.8 vCPU-hours."]}}